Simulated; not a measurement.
{"formula": "CsK2MgF5", "space_group": "Immm", "property": "effective masses", "method": {"name": "r²SCAN without spin–orbit coupling or phonons, as the bare bands' conductivity masses, averaged over each edge's carriers at 300 K", "program": "The DFT code and BoltzTraP2 26.3.1", "known_error": "We have no test on bands as narrow as its holes', whose masses depend strongly on the functional, and whose real carriers often hop as small polarons, while in our tests the electrons' masses of 12 semiconductors were 8% off HSE06's."}, "notes": ["A carrier's mass is the harmonic mean over directions.", "The distance to the next band is the least at one k-point, among the states within 0.1 eV of the edge.", "Values are capped at 50 mₑ. A heavier mass is only rough, and the interpolation's noise can make it far too light.", "The remaining notes are on the crystal's structure and ground state.", "The gap of a halide in r²SCAN is typically 25 to 35% too narrow, by our tests."], "structure": {"cell": {"a": 4.041, "b": 6.372, "c": 12.02}, "sites": [["Cs", "2a", 0, 0, 0], ["K", "4j", 0.5, 0, 0.2818], ["Mg", "2c", 0.5, 0.5, 0], ["F", "2d", 0.5, 0, 0.5], ["F", "8l", 0, 0.2166, 0.378]], "relaxed_in": "r²SCAN", "starting_structure": "a calculated one from the Alexandria database"}, "values": {"electron_mass_mₑ": 0.61, "electron_masses_by_direction_mₑ": {"along c": 0.53, "along a": 0.65, "along b": 0.66}, "electron_density_of_states_mass_mₑ": 0.6, "effective_density_of_conduction_states_at_300_K_per_cm3": 1.2e+19, "conduction_bottom_at": "Γ", "distance_to_the_next_conduction_band_eV": 1.9, "hole_mass_mₑ": 9.7, "hole_masses_by_direction_mₑ": {"along b": 5.8, "along a": 8.1, "along c": "over 50"}, "hole_density_of_states_mass_mₑ": 17, "effective_density_of_valence_states_at_300_K_per_cm3": 1.8e+21, "valence_top_at": "Γ", "distance_to_the_next_valence_band_eV": 0.0}, "ground_state": {"method": "r²SCAN", "program": "dft", "energy_above_hull_meV_per_atom": 5, "magnetic_order": "none"}, "notes_on_the_results": {"notes": ["Holes, whose edge lies at Γ: 5.75 mₑ along b, 8.07 along a and 90 along c, with a harmonic mean of 9.71. Their density-of-states mass, with all bands and valleys, is 17.2 mₑ. At the edge's own wavevector, the next band lies 0.06 eV lower. Among the states within 0.1 eV of the edge, that vertical distance falls to zero."]}, "run_times": {"this_property": ["r²SCAN single point with band energies (9 atoms, 72 k-points, bands at 65 k-points): 12 s on 4 vCPUs (Intel Xeon).", "r²SCAN single point with band energies, 4 runs (9 atoms, 72 k-points): from 5 s (bands at 320 k-points) to 11 s (bands at 224 k-points) on 16 vCPUs, summing to 32 s.", "BoltzTraP2, band interpolation and Boltzmann transport (9 atoms, 8 bands, 540 irreducible k-points): 9 s on 4 vCPUs (AMD EPYC).", "Together these used 9.9 vCPU-minutes."]}}